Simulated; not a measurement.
{"formula": "Cr4Rh7Pt", "space_group": "P-1", "property": "plasma frequency and Fermi velocity", "method": {"name": "r²SCAN", "program": "The DFT code and BoltzTraP2 26.3.1", "known_error": "In our tests on 28 metals, its plasma frequencies missed the measured ones by 13% in the median and were mostly too high, most of all in the magnets Fe and FeSn, at 1.7 and 2.6 times the measured."}, "notes": ["BoltzTraP2 interpolated the bands from 5475 irreducible k-points. The sums over the Fermi surface are at 300 K, without spin–orbit coupling. The plasma frequency is Drude's, unscreened. All electrons are taken to have one mean free path λ, which isn't calculated. Correlations that make electrons heavier are left out.", "These are the figures of the magnetic order that is given, and can change much with that order.", "The remaining notes are on the crystal's structure and ground state.", "r²SCAN puts the magnetic metals Cr, Fe and Co too low in energy beside many of their compounds, so one that has been made can seem unstable, most of all where that element is among its competing phases.", "r²SCAN can give a metal moments that are too large, or that the real one lacks, and can choose the wrong order.", "r²SCAN's large moments on Cr made several metals' volumes over 5% too large in our tests."], "structure": {"cell": {"a": 4.682, "b": 5.356, "c": 7.097, "alpha": 79.04, "beta": 71.04, "gamma": 89.83}, "sites": [["Cr", "2i", 0.1715, 0.9193, 0.3334], ["Cr", "2i", 0.3327, 0.3366, 0.6653], ["Rh", "1a", 0, 0, 0], ["Rh", "2i", 0.1656, 0.4126, 0.3409], ["Rh", "2i", 0.3338, 0.8383, 0.6593], ["Rh", "2i", 0.5007, 0.2477, 0.9968], ["Pt", "1c", 0, 0.5, 0]], "relaxed_in": "r²SCAN", "starting_structure": "a calculated one from the Alexandria database"}, "values": {"plasma_frequency_eV": 3.47, "rms_fermi_velocity_1e5_m_per_s": 2.75, "resistivity_times_mean_free_path_1e-16_ohm_m2": 12.5, "lowest_plasma_frequency_eV": 2.27, "highest_plasma_frequency_eV": 4.31, "resistivity_times_mean_free_path_along_best_axis_1e-16_ohm_m2": 9.18, "resistivity_times_mean_free_path_along_worst_axis_1e-16_ohm_m2": 22.8}, "ground_state": {"method": "r²SCAN", "program": "dft", "energy_above_hull_meV_per_atom": 83, "magnetic_order": "antiferromagnetic"}, "notes_on_the_results": {"notes": ["The plasma frequency is 4.31 eV at 3° from b, 3.52 at 3° from a and 2.27 at 3° from the normal to the ab plane, with a root mean square of 3.47. On their own k-mesh, these sums have 0.83 states per eV and atom at the Fermi level.", "The resistivity times λ is 9.18 × 10⁻¹⁶ Ω m² at 4° from b, 11.6 at 3° from a and 22.8 at 2° from the normal to the ab plane, with a harmonic mean of 12.5."]}, "run_times": {"this_property": ["r²SCAN single point with band energies, 24 runs (12 atoms, 540 k-points, spin-polarised): from 55 s (bands at 290 k-points) to 4.5 min (bands at 320 k-points) on 16 vCPUs, summing to 53 min.", "BoltzTraP2, band interpolation and Boltzmann transport, 3 runs (12 atoms): from 5 s (20 bands, 242 irreducible k-points) to 25 s (22 bands, 1,924 irreducible k-points) on 4 vCPUs (Intel Xeon), summing to 36 s.", "BoltzTraP2, band interpolation and Boltzmann transport (12 atoms, 22 bands, 5,475 irreducible k-points): 90 s on 32 vCPUs (AMD EPYC).", "Together these used 15 vCPU-hours."]}}